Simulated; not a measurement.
{"formula": "LiAlTe2", "space_group": "I-42d", "property": "electronic permittivity and Born charges", "method": {"name": "HSE06 perturbation theory, with the ions held, on the structure from r²SCAN+rVV10", "program": "dft", "known_error": "In our tests of HSE06 on 19 crystals without moments, the electronic permittivity was typically 2% from the measured one, and at worst 35% too low."}, "notes": ["Those differ slightly, which adds to the error of any difference between the runs, and can by itself fail a check.", "The indices and the reflectance, at normal incidence, hold well below the gap and above the vibrations, and the polarisability is by Clausius and Mossotti's relation. A single permittivity is a mean over directions, and the single index and the reflectance follow from the mean electronic permittivity. The principal indices are listed lowest first, and the birefringence is their spread.", "Tensors have x along a and y in the plane of a and b, and a Born tensor is that of the atom at its site's listed position, with a row for each direction of the field.", "The structure's stability wasn't tested in HSE06.", "The values leave out spin–orbit coupling.", "The remaining notes are on the crystal's structure and ground state.", "The gap in r²SCAN+rVV10 is typically 20 to 30% too narrow, by our tests.", "With spin–orbit coupling a gap in r²SCAN+rVV10 is usually too narrow, so it needn't be nearer the real one than the gap without."], "caution": "Some of these results are doubtful; see the notes after them.", "structure": {"cell": {"a": 6.35, "c": 11.766}, "sites": [["Li", "4a", 0, 0, 0], ["Al", "4b", 0, 0, 0.5], ["Te", "8d", 0.2669, 0.25, 0.125]], "relaxed_in": "r²SCAN+rVV10", "starting_structure": "a measured one from the Crystallography Open Database"}, "values": {"electronic_permittivity": 5.55, "refractive_index": 2.36, "principal_refractive_indices": [2.339, 2.339, 2.389], "birefringence": 0.05, "reflectance_below_the_gap": 0.163, "electronic_polarisability_Å3_per_formula_unit": 17.1, "electronic_permittivity_tensor": [[5.47, 0, 0], [0, 5.47, 0], [0, 0, 5.71]], "born_charges_e": [{"site": "Li", "mean": 1.01, "tensor": [[1.11, 0.14, 0], [-0.14, 1.11, 0], [0, 0, 0.82]]}, {"site": "Al", "mean": 2.41, "tensor": [[2.31, -0.51, 0], [0.51, 2.31, 0], [0, 0, 2.61]]}, {"site": "Te", "mean": -1.71, "tensor": [[-1.55, 0, 0], [0, -1.87, 0.41], [0, 0.39, -1.72]]}]}, "ground_state": {"method": "r²SCAN+rVV10", "program": "dft", "energy_above_hull_meV_per_atom": 0, "magnetic_order": "none"}, "notes_on_the_results": {"notes": ["The field's k-mesh was a little too coarse. So HSE06's response is corrected by two thirds of the change that r²SCAN shows from that mesh to a converged one, since HSE06's electronic permittivity changed by about that share in our tests. Uncorrected, the mean electronic permittivity is 5.51."]}, "run_times": {"this_property": ["HSE06 single point (8 atoms, 16 k-points): 10 s on 16 vCPUs (AMD EPYC).", "HSE06 DFPT permittivity and Born charges with their ground state (8 atoms, 16 k-points): 2.9 min on 16 vCPUs (AMD EPYC).", "HSE06 DFPT permittivity and Born charges with their ground state (8 atoms, 75 k-points): 11 min on 32 vCPUs (AMD EPYC).", "r²SCAN DFPT permittivity and Born charges with their ground state, 2 runs (8 atoms): 82 s (16 k-points) and 2.1 min (75 k-points) on 4 vCPUs (Intel Xeon).", "r²SCAN DFPT permittivity and Born charges with their ground state (8 atoms, 75 k-points, further k-points of its own for the field's response): 39 s on 4 vCPUs (Intel Xeon Platinum 8488C).", "Together these used 7.2 vCPU-hours."]}}